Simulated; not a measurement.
{"formula": "TiPtGa", "space_group": "P6_3/mmc", "property": "plasma frequency and Fermi velocity", "method": {"name": "r²SCAN", "program": "The DFT code and BoltzTraP2 26.3.1", "known_error": "In our tests on 28 metals, its plasma frequencies missed the measured ones by 13% in the median and were mostly too high, most of all in the magnets Fe and FeSn, at 1.7 and 2.6 times the measured."}, "notes": ["BoltzTraP2 interpolated the bands from 240 irreducible k-points. The sums over the Fermi surface are at 300 K, without spin–orbit coupling. The plasma frequency is Drude's, unscreened. All electrons are taken to have one mean free path λ, which isn't calculated. Correlations that make electrons heavier are left out.", "These are the figures of the magnetic order that is given, and can change much with that order.", "The remaining notes are on the crystal's structure and ground state.", "A real form can lie above another if it is made at high pressure or temperature. DFT can also misrank two forms, as r²SCAN puts rutile above anatase, and hcp Co above bcc."], "caution": "The crystal's structure or ground state is in some doubt; see the notes after the results.", "structure": {"cell": {"a": 4.365, "c": 5.558}, "sites": [["Ti", "2a", 0, 0, 0], ["Pt", "2c", "1/3", "2/3", 0.25], ["Ga", "2d", "1/3", "2/3", 0.75]], "relaxed_in": "r²SCAN", "starting_structure": "a calculated one from the Materials Project"}, "values": {"plasma_frequency_eV": 3.51, "rms_fermi_velocity_1e5_m_per_s": 4.1, "resistivity_times_mean_free_path_1e-16_ohm_m2": 17.9, "lowest_plasma_frequency_eV": 3.31, "highest_plasma_frequency_eV": 3.6, "resistivity_times_mean_free_path_along_best_axis_1e-16_ohm_m2": 17.8, "resistivity_times_mean_free_path_along_worst_axis_1e-16_ohm_m2": 17.9}, "ground_state": {"method": "r²SCAN", "program": "dft", "energy_above_hull_meV_per_atom": 17, "magnetic_order": "antiferromagnetic"}, "notes_on_the_results": {"notes": ["The plasma frequency is 3.60 eV in the ab plane and 3.31 along c, with a root mean square of 3.51.", "The resistivity times λ is 17.9 × 10⁻¹⁶ Ω m² in the ab plane and 17.8 along c, with a harmonic mean of 17.9.", "The remaining notes are on the crystal's structure and ground state.", "The crystal lies 17 meV per atom above another structure of this formula, one built by analogy with a form of HfPtGa, in space group P-62c.", "DFT often gives a metal weak moments that the real one lacks, so this one's may not be real.", "In its magnetic order, a distortion shifts atoms by up to 0.02 Å, which is averaged out in the structure that is given."]}, "run_times": {"this_property": ["r²SCAN single point with band energies, 5 runs (12 atoms, 864 k-points, spin-polarised): from 26 s (bands at 48 k-points) to 85 s (bands at 320 k-points) on 16 vCPUs (AMD EPYC), summing to 5.4 min.", "BoltzTraP2, band interpolation and Boltzmann transport, 3 runs (12 atoms, 20 bands): from 8 s (48 irreducible k-points) to 8 s (240 irreducible k-points) on 4 vCPUs (AMD EPYC), summing to 24 s.", "Together these used 87 vCPU-minutes."]}}